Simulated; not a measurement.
{"series": "The step along [001] between (110) terraces, on the (210) faces of bcc crystals", "what_changes": "the crystal", "about": "These values are gathered from the members' own records, and the series may have further members that aren't given here. A pair of members is compared in the methods that have both. The methods disagree on it if two put it in opposite orders, each by more than any stated margin, and it's otherwise too close to tell if one is within that margin. Signs are counted likewise. A percentage is null where the mean size is within the margin. Agreement between methods doesn't show that they're right.", "quantities": [{"quantity": "the step's energy, in meV/Å", "methods_and_checks": ["Single points in VASP on PBEsol's structures, each stretched to the method's own bulk lattice, at 0 K and with no reconstruction. The slabs are about 18 Å thick, with 0.3 eV of smearing. The method missed our check against 13 measured step energies: r²SCAN+rVV10 was within 20% on Cu, Ag, Pt and Pb, but far off on TiN(111) and Nb(110). Its dipoles were 28% and 76% under two measured ones."], "members": [{"member": "Mo", "r²SCAN+rVV10": 232.6, "PBEsol": 220.6, "RPBE": 189.8, "LDA": 225.0}, {"member": "Ta", "r²SCAN+rVV10": 148.2, "PBEsol": 155.5, "RPBE": 123.4, "LDA": 165.9}, {"member": "W", "r²SCAN+rVV10": 324.4, "PBEsol": 302.4, "RPBE": 272.5, "LDA": 303.4}], "agreement": {"margin": 3.0, "all methods": {"on_each_member's_sign": {"agree": 3, "disagree": 0}, "on_each_pair's_order": {"agree": 3, "disagree": 0}}, "PBEsol against r²SCAN+rVV10": {"on_each_member's_sign": {"agree": 3, "disagree": 0}, "on_each_pair's_order": {"agree": 3, "disagree": 0}, "mean_difference": -8.9, "mean_absolute_difference_as_percent_of_the_mean_size": 5.9, "mean_absolute_difference_in_changes_between_members_as_percent_of_their_mean_size": 16.6}, "RPBE against r²SCAN+rVV10": {"on_each_member's_sign": {"agree": 3, "disagree": 0}, "on_each_pair's_order": {"agree": 3, "disagree": 0}, "mean_difference": -39.8, "mean_absolute_difference_as_percent_of_the_mean_size": 16.9, "mean_absolute_difference_in_changes_between_members_as_percent_of_their_mean_size": 15.4}, "LDA against r²SCAN+rVV10": {"on_each_member's_sign": {"agree": 3, "disagree": 0}, "on_each_pair's_order": {"agree": 3, "disagree": 0}, "mean_difference": -3.63, "mean_absolute_difference_as_percent_of_the_mean_size": 6.6, "mean_absolute_difference_in_changes_between_members_as_percent_of_their_mean_size": 22.0}}}, {"quantity": "the step's dipole, in debye for each period", "methods_and_checks": ["Single points in VASP on PBEsol's structures, each stretched to the method's own bulk lattice, at 0 K and with no reconstruction. The slabs are about 18 Å thick, with 0.3 eV of smearing. The method missed our check against 13 measured step energies: r²SCAN+rVV10 was within 20% on Cu, Ag, Pt and Pb, but far off on TiN(111) and Nb(110). Its dipoles were 28% and 76% under two measured ones."], "members": [{"member": "Mo", "r²SCAN+rVV10": 0.292, "PBEsol": 0.277, "RPBE": 0.273, "LDA": 0.265}, {"member": "Ta", "r²SCAN+rVV10": 0.48, "PBEsol": 0.431, "RPBE": 0.447, "LDA": 0.404}, {"member": "W", "r²SCAN+rVV10": 0.337, "PBEsol": 0.298, "RPBE": 0.309, "LDA": 0.276}], "agreement": {"margin": 0.02, "all methods": {"on_each_member's_sign": {"agree": 3, "disagree": 0}, "on_each_pair's_order": {"agree": 2, "disagree": 0, "too_close_to_tell": 1}}, "PBEsol against r²SCAN+rVV10": {"on_each_member's_sign": {"agree": 3, "disagree": 0}, "on_each_pair's_order": {"agree": 3, "disagree": 0}, "mean_difference": -0.0343, "mean_absolute_difference_as_percent_of_the_mean_size": 9.3, "mean_absolute_difference_in_changes_between_members_as_percent_of_their_mean_size": 18.1}, "RPBE against r²SCAN+rVV10": {"on_each_member's_sign": {"agree": 3, "disagree": 0}, "on_each_pair's_order": {"agree": 3, "disagree": 0}, "mean_difference": -0.0267, "mean_absolute_difference_as_percent_of_the_mean_size": 7.2, "mean_absolute_difference_in_changes_between_members_as_percent_of_their_mean_size": 7.4}, "LDA against r²SCAN+rVV10": {"on_each_member's_sign": {"agree": 3, "disagree": 0}, "on_each_pair's_order": {"agree": 2, "disagree": 0, "too_close_to_tell": 1}, "mean_difference": -0.0547, "mean_absolute_difference_as_percent_of_the_mean_size": 14.8, "mean_absolute_difference_in_changes_between_members_as_percent_of_their_mean_size": 26.1}}}]}